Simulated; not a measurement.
{"series": "Ions by the loss of CO from M(CO)2(PF3), in the gas", "what_changes": "the central atom, M", "about": "These values are gathered from the members' own records, and the series may have further members that aren't given here. A pair of members is compared in the methods that have both. The methods disagree on it if two put it in opposite orders, each by more than any stated margin, and it's otherwise too close to tell if one is within that margin. Signs are counted likewise. A percentage is null where the mean size is within the margin. Agreement between methods doesn't show that they're right.", "quantities": [{"quantity": "the threshold at 0 K of dissociative ionisation, in eV", "methods_and_checks": ["A threshold is the least energy that an electron has to bring for the parts at rest, with no barrier or resonance calculated, and a negative one means that the step gives out energy. Single points in PySCF, in a triple-zeta basis with diffuse functions (quadruple zeta for CCSD(T)), on ωB97X-D3(BJ) structures, with a shared spin–orbit shift and, unless the value is vertical, zero-point energy. A member may never have been made. Each ion has the lowest form that any start reached. Other isomers weren't searched for, and may lie lower. The check that follows covers only the members that are marked as within it. On 16 measured thresholds of dissociative ionisation (of halomethanes, three hydrides and three carbonyls), ωB97M-V is off by a mean of 0.25 eV (2.1%), which passes the limit of 3% that was set beforehand, as do its trends."], "members": [{"member": "e⁻ + Mo(CO)2(PF3) → Mo(CO)(PF3)⁺ + CO + 2 e⁻", "note": "ωB97M-V lies 0.62 eV outside the other functionals' range for this value, so the main value is unsure. In smaller compounds of transition metals where it did so, CCSD(T) usually lay towards the others. The quartet of Mo(CO)(PF3)⁺ lies too close to its sextet to be sure of its spin.", "ωB97M-V": 9.13, "PBE0-D3(BJ)": 9.75, "r²SCAN-D4": 10.06, "B2GP-PLYP-D3(BJ)": 9.97}, {"member": "e⁻ + Ru(CO)2(PF3) → Ru(CO)(PF3)⁺ + CO + 2 e⁻", "note": "ωB97M-V lies 0.39 eV outside the other functionals' range for this value, so the main value is unsure. In smaller compounds of transition metals where it did so, CCSD(T) usually lay towards the others.", "ωB97M-V": 8.71, "PBE0-D3(BJ)": 9.1, "r²SCAN-D4": 9.32, "B2GP-PLYP-D3(BJ)": 9.43}, {"member": "e⁻ + Ni(CO)2(PF3) → Ni(CO)(PF3)⁺ + CO + 2 e⁻", "note": "ωB97M-V lies 0.36 eV outside the other functionals' range for this value, so the main value is unsure. In smaller compounds of transition metals where it did so, CCSD(T) usually lay towards the others. The double hybrid lies 0.74 eV outside the other functionals' range for this value. Either side may be wrong, as where one determinant describes a species badly.", "ωB97M-V": 8.6, "PBE0-D3(BJ)": 8.96, "r²SCAN-D4": 9.93, "B2GP-PLYP-D3(BJ)": 10.67}, {"member": "e⁻ + Pt(CO)2(PF3) → Pt(CO)(PF3)⁺ + CO + 2 e⁻", "note": "ωB97M-V lies 0.41 eV outside the other functionals' range for this value, so the main value is unsure. In smaller compounds of transition metals where it did so, CCSD(T) usually lay towards the others.", "ωB97M-V": 9.54, "PBE0-D3(BJ)": 9.95, "r²SCAN-D4": 10.3, "B2GP-PLYP-D3(BJ)": 10.02}], "agreement": {"margin": 0.05, "all methods": {"on_each_member's_sign": {"agree": 4, "disagree": 0}, "on_each_pair's_order": {"agree": 2, "disagree": 3, "too_close_to_tell": 1}}, "PBE0-D3(BJ) against ωB97M-V": {"on_each_member's_sign": {"agree": 4, "disagree": 0}, "on_each_pair's_order": {"agree": 6, "disagree": 0}, "mean_difference": 0.445, "mean_absolute_difference_as_percent_of_the_mean_size": 4.9, "mean_absolute_difference_in_changes_between_members_as_percent_of_their_mean_size": 24.7}, "r²SCAN-D4 against ωB97M-V": {"on_each_member's_sign": {"agree": 4, "disagree": 0}, "on_each_pair's_order": {"agree": 5, "disagree": 1}, "mean_difference": 0.908, "mean_absolute_difference_as_percent_of_the_mean_size": 10.1, "mean_absolute_difference_in_changes_between_members_as_percent_of_their_mean_size": 71.9}, "B2GP-PLYP-D3(BJ) against ωB97M-V": {"on_each_member's_sign": {"agree": 4, "disagree": 0}, "on_each_pair's_order": {"agree": 2, "disagree": 3, "too_close_to_tell": 1}, "mean_difference": 1.03, "mean_absolute_difference_as_percent_of_the_mean_size": 11.4, "mean_absolute_difference_in_changes_between_members_as_percent_of_their_mean_size": 150.9}}}, {"quantity": "the threshold at 0 K of dissociative attachment, with the electron on what remains, in eV", "methods_and_checks": ["A threshold is the least energy that an electron has to bring for the parts at rest, with no barrier or resonance calculated, and a negative one means that the step gives out energy. Single points in PySCF, in a triple-zeta basis with diffuse functions (quadruple zeta for CCSD(T)), on ωB97X-D3(BJ) structures, with a shared spin–orbit shift and, unless the value is vertical, zero-point energy. A member may never have been made. Each ion has the lowest form that any start reached. Other isomers weren't searched for, and may lie lower. Thresholds of attachment aren't checked against measurements."], "members": [{"member": "e⁻ + Mo(CO)2(PF3) → Mo(CO)(PF3)⁻ + CO", "ωB97M-V": 1.09, "PBE0-D3(BJ)": 1.29, "r²SCAN-D4": 1.3, "B2GP-PLYP-D3(BJ)": 1.29}, {"member": "e⁻ + Ru(CO)2(PF3) → Ru(CO)(PF3)⁻ + CO", "ωB97M-V": -0.01, "PBE0-D3(BJ)": 0.18, "r²SCAN-D4": 0.25, "B2GP-PLYP-D3(BJ)": 0.13}, {"member": "e⁻ + Ni(CO)2(PF3) → Ni(CO)(PF3)⁻ + CO", "note": "The double hybrid lies 1.77 eV outside the other functionals' range for this value. Either side may be wrong, as where one determinant describes a species badly. In the reference determinant of B2GP-PLYP-D3(BJ), Ni(CO)(PF3)⁻ is a mixture of spins (⟨S²⟩ is 1.26, against 0.75 for a pure doublet), which makes B2GP-PLYP-D3(BJ) less sure.", "ωB97M-V": 0.78, "PBE0-D3(BJ)": 0.8, "r²SCAN-D4": 0.93, "B2GP-PLYP-D3(BJ)": 2.7}, {"member": "e⁻ + Pt(CO)2(PF3) → Pt(CO)(PF3)⁻ + CO", "ωB97M-V": 0.19, "PBE0-D3(BJ)": 0.22, "r²SCAN-D4": 0.24, "B2GP-PLYP-D3(BJ)": 0.24}], "agreement": {"margin": 0.05, "all methods": {"on_each_member's_sign": {"agree": 3, "disagree": 0, "too_close_to_tell": 1}, "on_each_pair's_order": {"agree": 4, "disagree": 1, "too_close_to_tell": 1}}, "PBE0-D3(BJ) against ωB97M-V": {"on_each_member's_sign": {"agree": 3, "disagree": 0, "too_close_to_tell": 1}, "on_each_pair's_order": {"agree": 5, "disagree": 0, "too_close_to_tell": 1}, "mean_difference": 0.11, "mean_absolute_difference_as_percent_of_the_mean_size": 21.3, "mean_absolute_difference_in_changes_between_members_as_percent_of_their_mean_size": 18.0}, "r²SCAN-D4 against ωB97M-V": {"on_each_member's_sign": {"agree": 3, "disagree": 0, "too_close_to_tell": 1}, "on_each_pair's_order": {"agree": 5, "disagree": 0, "too_close_to_tell": 1}, "mean_difference": 0.167, "mean_absolute_difference_as_percent_of_the_mean_size": 32.4, "mean_absolute_difference_in_changes_between_members_as_percent_of_their_mean_size": 17.7}, "B2GP-PLYP-D3(BJ) against ωB97M-V": {"on_each_member's_sign": {"agree": 3, "disagree": 0, "too_close_to_tell": 1}, "on_each_pair's_order": {"agree": 5, "disagree": 1}, "mean_difference": 0.578, "mean_absolute_difference_as_percent_of_the_mean_size": 111.6, "mean_absolute_difference_in_changes_between_members_as_percent_of_their_mean_size": 145.8}}}]}